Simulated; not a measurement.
{"step": "TaF5* + SiCl3* → TaF4* + SiCl3F*", "face": "TaSi₂(10-12)", "about": "Part of a network of reactions for the thermal atomic layer deposition of TaSi2 on itself. The slab was cut from the crystal at rev-vdW-DF2's lattice (a = 4.800, c = 6.586 Å), and is 7.6 Å thick, with its lowest 52% of atoms held and Si outermost. In rev-vdW-DF2 it had the lowest surface energy of 24 endings of 6 low-index faces that aren't polar, each in its smallest cell, at chemical potentials midway between those of the film's equilibria with its two neighbouring solids. In rev-vdW-DF2's tests of this slab with Cl, CO and an adatom, a finer k-mesh than the energies' moved an energy of adsorption by up to 0.009 eV (0.6%), a wider cell (where the site was the same) by 0.01 eV (0.7%), and more held layers by 0.06 eV (3.8%), where the percentages are of those energies' mean size.", "method": "Plane-wave PAW DFT in our DFT code. rev-vdW-DF2 made the structures and vibrations, from starts that learned potentials proposed, and r²SCAN+rVV10, optB88-vdW and RPBE are single points on those structures. optB88-vdW is close kin to rev-vdW-DF2, so their agreement shows little, and RPBE has no dispersion, so it binds large fragments too weakly. A star marks what is adsorbed. Each fragment is alone in its cell on a clean face, where a film that grows is crowded and rough. Energies are electronic, with no zero-point energy unless they say so. The slab is Ta36Si80, with its lowest 60 atoms held, in a cell of 2.04 nm² by 25 Å, with a dipole correction. Its k-mesh is 2×2 shifted for structures and 2×2 shifted for energies, which are extrapolated from a Gaussian smearing of 0.2 eV. Each energy had a search for lower electronic states. rev-vdW-DF2's also tested for a magnet, and the other methods have spin only where it found one. Wavenumbers are with the slab held still, so by the reduced mass the stretch of a bond to one of its atoms is too low, by up to about half where that atom is much the lighter. Reactants and products are each at their lowest found, and apart, from runs that aren't among those timed here. For a metal complex that any cycle doses, a whole silane, H2, O2, O3 and N2O, that is only among the forms in which it lands from the gas. Atoms count as bonded within 1.22 times the sum of their covalent radii plus 0.1 Å, and hollows of different stacking aren't told apart.", "search": "The learned potential PET-MAD began 18 scans and 40 guesses with the bonds half made, and refined the lowest, which it also tried at 24 other places. Another learned potential climbed from 32 copies of the lowest tops. DFT tried 2 of the lowest paths, and a lower one may exist. Moves between sites and conformers are taken to be faster than the step. One calculator jumped between all these structures, which is the likely cause of any warning on its trajectory's energy.", "known_errors": ["Against 15 barriers of small molecules on Ru, Rh, Ir and NiAl, derived from measurements (three are those of functionals that match molecular beams, one of them RPBE), the mean absolute error was 0.41 eV (46% of the mean size) in rev-vdW-DF2, 0.50 (55%) in r²SCAN+rVV10, 0.35 (39%) in optB88-vdW and 0.16 (18%) in RPBE. On average rev-vdW-DF2 put the 7 from the gas 0.56 eV (77%) too low, the 5 splittings on the surface 0.29 eV (31%) too low and the 3 recombinations 0.28 eV (22%) too high. In rev-vdW-DF2, 29 differences between them of over 0.2 eV (0.87 on average) were 58% off, and 86% had the right sign. So rev-vdW-DF2 missed our pass mark (0.2 eV and 25%, with differences under 50% off and 85% right in sign). RPBE met it. Trends between faces are barely tested. No measured case had a halogen, a precursor or a large ligand, or was on Mo or a silicide.", "In all 26 whole reactions that were checked against tabulated enthalpies (of metal halides, carbonyls and RuO₄), all four methods put the way from the gaseous precursor to the film too far uphill, by a mean 1.6 to 1.9 eV a molecule (47% to 57% of the mean size). Their spread doesn't show this error, and how it's shared among the steps is unknown.", "A random 162 steps were searched again on PET-MAD alone, about three times as hard and from another seed. In rev-vdW-DF2 its top was over 0.1 eV lower (about 14% of a typical barrier) in 24, and that much higher in 11. Only 10 of the lower ones were converged saddles that lead to the products, and those were at most 0.5 eV lower.", "As a test of the program alone, VASP made r²SCAN+rVV10 single points on the same structures for 1099 steps of smaller fragments without spin. Its barriers differed from our DFT code's by a mean 0.004 eV (0.6% of their mean size), and by at most 0.03."], "outcome": "The top is a saddle that was converged on DFT's forces, with a negative curvature along its mode. DFT relaxations from its two sides gave the structures before and after it. Those could stop at 0.05 eV/Å, so either may be a shelf and no true minimum.", "top_above_the_reactants_eV": {"rev-vdW-DF2": 0.92, "r²SCAN+rVV10": 0.8, "optB88-vdW": 0.91, "RPBE": 1.2, "range": "0.40 eV, 42% of their mean size (0.12 eV without RPBE)"}, "reaction_energy_eV": {"rev-vdW-DF2": 0.07, "r²SCAN+rVV10": -0.02, "optB88-vdW": 0.09, "RPBE": -0.14, "range": "0.23 eV, of values near zero (0.11 eV without RPBE)", "signs": "differ, but only by RPBE's"}, "rates": {"about": "By transition-state theory, at kT/h over the highest in free energy of the top and the two sides, with no tunnelling, diffusion or count of equivalent paths. Where two fragments meet, a constant is per site, and is to be multiplied by both coverages. The adsorbate's atoms vibrate harmonically on a rigid slab, with imaginary modes and those under 50 cm⁻¹ raised to that, which understates the entropy of what is loosely bound.", "°C": [200, 300, 400], "forward": {"rev-vdW-DF2_zero_point_change_to_the_top_eV": -0.01, "rev-vdW-DF2_prefactor_over_the_top_at_300_°C_per_s": "5.8e+11", "log10_rate_constant_per_s": {"rev-vdW-DF2": [2.1, 3.8, 5.0], "r²SCAN+rVV10": [3.3, 4.8, 5.8], "optB88-vdW": [2.1, 3.8, 5.0], "RPBE": [-1.0, 1.2, 2.8], "range": [4.3, 3.6, 3.0], "range_without_RPBE": [1.2, 1.0, 0.8]}}, "backward": {"rev-vdW-DF2_zero_point_change_to_the_top_eV": -0.05, "rev-vdW-DF2_prefactor_over_the_top_at_300_°C_per_s": "1.0e+12", "log10_rate_constant_per_s": {"rev-vdW-DF2": [3.5, 5.0, 6.1], "r²SCAN+rVV10": [3.7, 5.2, 6.2], "optB88-vdW": [3.7, 5.2, 6.2], "RPBE": [-1.9, 0.6, 2.3], "range": [5.6, 4.6, 3.9], "range_without_RPBE": [0.2, 0.2, 0.1]}}}, "in_rev-vdW-DF2": {"apart": {"TaF5*": "Ta to 1 Si; F to 1 Ta", "SiCl3*": "Si to 1 Ta", "TaF4*": "Ta to 1 Si and 1 Ta; F to 1 Si", "SiCl3F*": "no bond to the slab"}, "along_the_path": {"before": {"eV_against_the_top_on_the_structures_mesh": -0.38, "parting_Ta1–F6_Å": 2.03, "forming_F6–Si8_Å": 2.95, "bonded": "Ta to 1 Si and 1 Ta; F to 1 Ta (×2); Si to 1 Si; Cl to 1 Ta"}, "top": {"eV_against_the_top_on_the_structures_mesh": 0.0, "parting_Ta1–F6_Å": 2.2, "forming_F6–Si8_Å": 1.8, "bonded": "Ta to 1 Si and 1 Ta; F to 1 Ta; Si to 1 Si; Cl to 1 Ta"}, "after": {"eV_against_the_top_on_the_structures_mesh": -1.12, "parting_Ta1–F6_Å": 3.82, "forming_F6–Si8_Å": 1.66, "bonded": "Ta to 2 Si and 1 Ta; F to 1 Ta (×2); Si to 1 Si; Cl to 1 Si and 1 Ta"}}, "at_the_top": {"bonds_to_the_slab_Å": {"Ta1–Si(s)": [2.66], "Ta1–Ta(s)": [3.62], "F5–Ta(s)": [2.37], "Si8–Si(s)": [2.34], "Cl10–Ta(s)": [2.55]}, "own_bonds_Å": {"Ta1–F2": 1.88, "Ta1–F3": 1.85, "Ta1–F4": 1.86, "Ta1–F5": 1.99, "Ta1–F6": 2.2, "F6–Si8": 1.8, "Cl7–Si8": 2.04, "Si8–Cl9": 2.06, "Si8–Cl10": 2.7}, "bader_charge_e": -0.78, "bader_charges_e": {"Ta1": 2.8, "F2": -0.61, "F3": -0.62, "F4": -0.62, "F5": -0.75, "F6": -0.86, "Cl7": -0.71, "Si8": 1.9, "Cl9": -0.72, "Cl10": -0.6}, "work_function_eV": {"clean": 4.95, "with_it": 5.19}, "d_band_centre_of_the_bonded_atoms_when_clean_eV": 0.62, "largest_move_of_a_slab_atom_Å": 0.23, "wavenumbers_cm-1": "17i 28 37 48 58 69 79 85 92 106 112 130 136 139 152 183 198 201 214 243 259 284 308 414 468 521 568 622 658 676", "structure_Å": "Ta1 0.00 0.00 2.28; F2 -1.20 -0.08 3.73; F3 0.48 1.76 2.61; F4 1.42 -0.84 3.14; F5 -1.65 0.21 1.19; F6 -0.63 -2.09 2.05; Cl7 -3.04 -2.76 3.54; Si8 -1.71 -3.53 2.20; Cl9 -0.30 -4.73 3.10; Cl10 -3.25 -5.71 1.83; Ta(s) -1.18 0.35 -1.12; Si(s) 1.24 -0.18 -0.07; Si(s) -2.11 -3.73 -0.10; Ta(s) -3.02 -6.13 -0.67"}}, "notes": ["SiCl3F* is taken as it lands from the gas, with no full bond from its Si to the slab. A form with one may be much lower, and may be the one in which it lands on another face.", "Whatever has over nine atoms other than H is in a wider cell than the rest. Each energy is taken against its own cell's clean slab.", "Past the top further bonds part, to give TaF4* + SiCl2F* + Cl*, so the path doesn't end at the equation's products, and any backward rate follows only from detailed balance."], "run_times": ["a search for a fragment's poses with the learned potential PET-MAD (122 atoms): 1,570 s on 16 vCPUs (AMD EPYC).", "a search for a step's saddles with the learned potential PET-MAD (126 atoms): 3,559 s on 16 vCPUs (AMD EPYC).", "rev-vdW-DF2 search for a saddle and its ends in our DFT code, with the learned potential PET-MAD choosing the steps, 2 runs (126 atoms): 1,673 to 1,996 s each on 16 vCPUs (AMD EPYC, Intel Xeon).", "rev-vdW-DF2 relaxation of a slab in our DFT code (116 atoms): 125 s on 16 vCPUs (AMD EPYC).", "rev-vdW-DF2 single point on a slab in our DFT code, with a search for lower electronic states, 3 runs (116 to 126 atoms): 76 to 375 s each on 16 vCPUs (AMD EPYC).", "r²SCAN+rVV10 single point on a slab in our DFT code, with a search for lower electronic states, 2 runs (116 to 126 atoms): 274 to 307 s each on 16 vCPUs (AMD EPYC, Intel Xeon).", "optB88-vdW single point on a slab in our DFT code, with a search for lower electronic states, 2 runs (116 to 126 atoms): 67 to 113 s each on 16 vCPUs (AMD EPYC).", "RPBE single point on a slab in our DFT code, with a search for lower electronic states, 2 runs (116 to 126 atoms): 66 to 81 s each on 16 vCPUs (AMD EPYC, Intel Xeon).", "searches for saddles and their ends with a learned potential, and not DFT (126 atoms): 9 s on one shared H100.", "rev-vdW-DF2 force constants of an adsorbate by finite differences in our DFT code, 2 runs (126 atoms): 1,311 to 1,527 s each on 16 vCPUs (AMD EPYC)."]}